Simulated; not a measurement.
{"formula": "C16H18OS", "space_group": "P-1", "property": "band gap", "method": {"name": "HSE06, without phonons or spin–orbit coupling, but for the values that name the coupling", "program": "dft", "known_error": "In our tests on crystals of molecules or rare-gas atoms, HSE06's gap was 2 to 4.6 eV narrower than our G₀W₀'s and 3.8 narrower than one measured band gap, though 0.3 above one edge of absorption."}, "notes": ["Coordinates of k are in the reciprocal axes of the conventional cell."], "values": {"band_gap_eV": 4.82, "gap_type": "indirect, but nearly direct", "valence_top_at": "zone-boundary point k = (0.5, 0.5, 0.5)", "conduction_bottom_at": "zone-boundary point k = (0.5, 0.5, 0)", "least_direct_gap_eV": 4.84, "least_direct_gap_at": "zone-boundary point k = (0.5, 0.5, 0.5)", "band_gap_with_spin_orbit_eV": 4.82}, "structure": {"cell": {"a": 5.56, "b": 9.981, "c": 11.655, "alpha": 82.49, "beta": 86.16, "gamma": 77.99}, "sites": [["C", "2i", 0.0003, 0.2309, 0.042], ["C", "2i", 0.0383, 0.1564, 0.7058], ["C", "2i", 0.0604, 0.2904, 0.5085], ["C", "2i", 0.0539, 0.9397, 0.2159], ["C", "2i", 0.0414, 0.8126, 0.4072], ["C", "2i", 0.1109, 0.3443, 0.0829], ["C", "2i", 0.2268, 0.2639, 0.1971], ["C", "2i", 0.2309, 0.0074, 0.247], ["C", "2i", 0.2189, 0.8801, 0.4388], ["C", "2i", 0.2507, 0.1299, 0.0364], ["C", "2i", 0.3302, 0.1152, 0.1648], ["C", "2i", 0.3206, 0.3507, 0.9939], ["C", "2i", 0.3134, 0.9749, 0.3598], ["C", "2i", 0.403, 0.223, 0.966], ["C", "2i", 0.4094, 0.3314, 0.246], ["C", "2i", 0.4527, 0.4484, 0.6781], ["H", "2i", -0.014, 0.4411, 0.0959], ["H", "2i", 0.0598, 0.3844, 0.5473], ["H", "2i", 0.0135, 0.0388, 0.8709], ["H", "2i", 0.0468, 0.6819, 0.5691], ["H", "2i", 0.0789, 0.737, 0.0429], ["H", "2i", 0.0768, 0.261, 0.2626], ["H", "2i", 0.1341, 0.805, 0.8954], ["H", "2i", 0.1746, 0.2079, 0.7335], ["H", "2i", 0.2515, 0.2493, 0.482], ["H", "2i", 0.2565, 0.0313, 0.0047], ["H", "2i", 0.282, 0.8576, 0.5267], ["H", "2i", 0.2851, 0.4616, 0.7331], ["H", "2i", 0.3995, 0.4404, 0.9652], ["H", "2i", 0.4538, 0.0249, 0.3856], ["H", "2i", 0.4214, 0.515, 0.5965], ["H", "2i", 0.5308, 0.0926, 0.1689], ["H", "2i", 0.4389, 0.8115, 0.09], ["H", "2i", 0.51, 0.3409, 0.6623], ["O", "2i", 0.3917, 0.7278, 0.7181], ["S", "2i", 0.2987, 0.5114, 0.2506]], "relaxed_in": "r²SCAN+rVV10", "starting_structure": "a measured one from the Crystallography Open Database"}, "ground_state": {"method": "r²SCAN+rVV10", "program": "dft", "energy_above_hull_meV_per_atom": 151, "band_gap_eV": 3.94, "magnetic_order": "none"}, "notes_on_the_results": {"notes": ["At their nearest, the two edges' k-points lie 0.27 Å⁻¹ apart.", "Spin–orbit coupling doesn't change the gap in r²SCAN on this structure, and so is taken not to change HSE06's.", "The remaining notes are on the crystal's structure and ground state.", "Its volume ends 9% smaller than in the measured structure from which it began. The calculation leaves out thermal and zero-point expansion."]}, "run_times": {"this_property": ["HSE06 single point with band energies (72 atoms, 12 k-points, bands at 4 k-points): 57 s on 32 vCPUs (Intel Xeon).", "r²SCAN single point, 2 runs (72 atoms): 9 s (16 k-points) and 33 s (72 k-points) on 16 vCPUs (Intel Xeon).", "r²SCAN single point with band energies, 2 runs (72 atoms, 16 k-points): 21 s (bands at 30 k-points) and 59 s (bands at 81 k-points) on 16 vCPUs (Intel Xeon).", "r²SCAN+SOC single point with band energies (72 atoms, 16 k-points, with a search for the band edges over many further k-points): 23 s on 16 vCPUs (AMD EPYC).", "Together these used 69 vCPU-minutes.", "Of these, the runs added for a study of the band edges with spin–orbit coupling (methods run: r²SCAN, r²SCAN+SOC) used 39 vCPU-minutes.", "A calculation may also rest on runs that weren't added for it."]}}